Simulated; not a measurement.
{"material": "β-Al₀.₇₅Ga₁.₂₅O₃/β-Al₁.₅Ga₀.₅O₃ on β-Al₀.₇₅Ga₁.₂₅O₃(001)", "family": "junctions of β-Ga₂O₃'s alloys", "design": {"substrate": "beta-Al0.75Ga1.25O3", "face": "001", "first": "beta-Al0.75Ga1.25O3", "second": "beta-Al1.5Ga0.5O3"}, "junction": "β-Al₀.₇₅Ga₁.₂₅O₃/β-Al₁.₅Ga₀.₅O₃ on β-Al₀.₇₅Ga₁.₂₅O₃(001)", "structure": "β-gallia", "substrate": "β-Al₀.₇₅Ga₁.₂₅O₃", "face": "(001)", "method": {"program": "dft", "version": "0.2.0 for most permittivities and relaxations of superlattices", "settings": "PAW at 520 eV. Each layer is relaxed in r²SCAN as a strained bulk crystal. Its band edges are those of a dielectric-dependent hybrid, which is PBE0 with its share of exact exchange set once to the inverse of the layer's electronic permittivity in r²SCAN. r²SCAN adds the shifts from a finer k-mesh and from spin–orbit coupling. The potentials at the atoms of an r²SCAN superlattice line up the two layers, whose middles are held while the interfaces relax, and the barriers are the mean of its two interfaces'."}, "check_against_measurements": {"summary": "The barrier for electrons was compared with 10 measured junctions of β-(Al,Ga)₂O₃ on β-Ga₂O₃ (Bhuiyan et al., 2020, 2021 and 2023; Wakabayashi et al., 2018), each a valence offset from photoemission plus measured gaps, with up to 52% Al, which was rounded to eighths. Its mean error was 0.07 eV in a value and 0.12 eV in a change between two junctions, but nine of the ten come from one laboratory and are uncertain by 0.15 to 0.2 eV, and four are on (100), which isn't offered here since its calculated value depends by up to 0.2 eV on where the alloy's cell is cut. The barrier for holes, on which the type of alignment rests, failed its check, and the face's effect, alloys with In or more Al, other substrates and the gaps are unchecked.", "properties": {"barrier for electrons": {"bar": "met", "least_change_taken_as_resolved": "0.2 eV"}}, "failed": {"barrier for holes": "an error in a change of 0.133 eV, against a bar of 0.06 and 0.125 for predicting no change"}}, "warnings": "An alloy is one small ordered cell, the interfaces are undoped, and the atoms don't vibrate. Whether a layer could be grown, or would relax its strain, separate or take another structure, is untested.", "definitions": "The barrier for electrons is the second layer's conduction edge less the first's, and that for holes is the first's valence edge less the second's. Of the four methods, the last is the result, and the only one that the check against measurements speaks of. The substrate only sets the lattice in the plane. Strain is positive under tension, against a lattice that in an alloy is interpolated linearly between calculated ones.", "barriers_from_the_first_layer_into_the_second_eV": {"r²SCAN": {"electrons": 0.616, "holes": 0.0}, "HSE06": {"electrons": 0.573, "holes": 0.038}, "dielectric-dependent hybrid": {"electrons": 0.669, "holes": 0.225}, "that hybrid with spin–orbit coupling": {"electrons": 0.669, "holes": 0.225}}, "calculated_alignment": "straddling (type I)", "layers": [{"material": "β-Al₀.₇₅Ga₁.₂₅O₃", "is_an_ordered_model_of_an_alloy": true, "strains_along_the_cell_vectors_in_the_plane_percent": [0.0, 0.0], "principal_strains_in_the_plane_percent": [-0.0, 0.0], "strain_along_the_growth_percent": -0.12, "mean_bonds_A": {"Al–O": 1.936, "Ga–O": 1.987, "Ga–O in tetrahedra": 1.843}, "electronic_permittivity_r2scan": 3.45, "share_of_exact_exchange": 0.29, "orbitals_of_the_edges_r2scan": {"valence": {"O 2p": 0.98, "Ga 4p": 0.008}, "conduction": {"O 2s": 0.309, "O 2p": 0.052, "Al 3s": 0.131, "Ga 4s": 0.496, "Ga 4p": 0.011}}, "gap_eV": {"r²SCAN": 3.657, "HSE06": 4.79, "dielectric-dependent hybrid": 5.936, "that hybrid with spin–orbit coupling": 5.937}, "structure_before_relaxing_A": {"symbols": ["O", "O", "O", "O", "O", "O", "O", "O", "O", "O", "O", "O", "Al", "Al", "Al", "Ga", "Ga", "Ga", "Ga", "Ga"], "cell": [[12.086, 0.0, 0.0], [0.0, 2.991, 0.0], [-1.378429, 0.0, 5.569971]], "positions": [[1.842563, 0.0, 0.612697], [7.885563, 1.4955, 0.612697], [5.6404, 0.0, 1.431483], [11.6834, 1.4955, 1.431483], [9.392749, 0.0, 2.434077], [3.349749, 1.4955, 2.434077], [1.314823, 0.0, 3.135894], [7.357823, 1.4955, 3.135894], [5.067172, 0.0, 4.138489], [-0.975828, 1.4955, 4.138489], [8.865009, 0.0, 4.957274], [2.822009, 1.4955, 4.957274], [7.543933, 0.0, 1.748971], [1.500933, 1.4955, 1.748971], [3.163638, 0.0, 3.821], [9.206638, 1.4955, 3.821], [10.715682, 0.0, 1.141844], [4.672682, 1.4955, 1.141844], [-0.008111, 0.0, 4.428127], [6.034889, 1.4955, 4.428127]]}, "structure_after_relaxing_A": {"symbols": ["O", "O", "O", "O", "O", "O", "O", "O", "O", "O", "O", "O", "Al", "Al", "Al", "Ga", "Ga", "Ga", "Ga", "Ga"], "cell": [[12.086, 0.0, 0.0], [0.0, 2.991, 0.0], [-1.407807, 0.0, 5.5634]], "positions": [[1.835889, -0.0, 0.670861], [7.821627, 1.4955, 0.634397], [5.668664, 0.0, 1.426288], [11.758487, 1.4955, 1.457143], [9.334858, -0.0, 2.393443], [3.313077, 1.4955, 2.437972], [1.347938, 0.0, 3.127194], [7.315649, 1.4955, 3.090827], [4.972767, -0.0, 4.112704], [-0.989107, 1.4955, 4.137924], [8.827507, -0.0, 4.968665], [2.811166, 1.4955, 4.903993], [7.50264, 0.0, 1.741779], [1.508095, 1.4955, 1.780607], [3.153061, 0.0, 3.79119], [9.191885, 1.4955, 3.804368], [10.735992, 0.0, 1.164483], [4.650844, 1.4955, 1.124134], [0.026478, 0.0, 4.449962], [5.99441, 1.4955, 4.41607]]}}, {"material": "β-Al₁.₅Ga₀.₅O₃", "is_an_ordered_model_of_an_alloy": true, "strains_along_the_cell_vectors_in_the_plane_percent": [1.4, 1.67], "principal_strains_in_the_plane_percent": [1.4, 1.67], "strain_along_the_growth_percent": -0.86, "mean_bonds_A": {"Al–O": 1.944, "Al–O in tetrahedra": 1.78, "Ga–O in tetrahedra": 1.847}, "electronic_permittivity_r2scan": 3.17, "share_of_exact_exchange": 0.315, "orbitals_of_the_edges_r2scan": {"valence": {"O 2p": 0.98, "Al 3p": 0.01}, "conduction": {"O 2s": 0.299, "O 2p": 0.083, "Al 3s": 0.267, "Al 3p": 0.015, "Ga 4s": 0.335}}, "gap_eV": {"r²SCAN": 4.273, "HSE06": 5.401, "dielectric-dependent hybrid": 6.831, "that hybrid with spin–orbit coupling": 6.831}, "structure_before_relaxing_A": {"symbols": ["O", "O", "O", "O", "O", "O", "O", "O", "O", "O", "O", "O", "Al", "Al", "Al", "Al", "Al", "Ga", "Al", "Ga"], "cell": [[12.086, 0.0, 0.0], [0.0, 2.991, 0.0], [-1.357466, 0.0, 5.448954]], "positions": [[1.844869, 0.0, 0.599385], [7.887869, 1.4955, 0.599385], [5.645787, 0.0, 1.400381], [11.688787, 1.4955, 1.400381], [9.401909, 0.0, 2.381193], [3.358909, 1.4955, 2.381193], [1.326625, 0.0, 3.067761], [7.369625, 1.4955, 3.067761], [5.082747, 0.0, 4.048573], [-0.960253, 1.4955, 4.048573], [8.883665, 0.0, 4.849569], [2.840665, 1.4955, 4.849569], [7.550516, 0.0, 1.710972], [1.507516, 1.4955, 1.710972], [3.178018, 0.0, 3.737983], [9.221018, 1.4955, 3.737983], [10.71998, 0.0, 1.117036], [4.67698, 1.4955, 1.117036], [0.008555, 0.0, 4.331919], [6.051555, 1.4955, 4.331919]]}, "structure_after_relaxing_A": {"symbols": ["O", "O", "O", "O", "O", "O", "O", "O", "O", "O", "O", "O", "Al", "Al", "Al", "Al", "Al", "Ga", "Al", "Ga"], "cell": [[12.086, 0.0, 0.0], [0.0, 2.991, 0.0], [-1.40108, 0.0, 5.451554]], "positions": [[1.719685, -0.0, 0.593636], [7.866625, 1.4955, 0.626376], [5.71832, -0.0, 1.434196], [11.655833, 1.4955, 1.407051], [9.413215, 0.0, 2.354946], [3.263299, 1.4955, 2.364561], [1.271705, -0.0, 3.096608], [7.421621, 1.4955, 3.086993], [4.9666, 0.0, 4.017358], [-0.970913, 1.4955, 4.044503], [8.965235, -0.0, 4.857918], [2.818295, 1.4955, 4.825178], [7.574463, 0.0, 1.736188], [1.429819, 1.4955, 1.710474], [3.110457, -0.0, 3.715366], [9.255101, 1.4955, 3.74108], [10.740918, -0.0, 1.126774], [4.684385, 1.4955, 1.13919], [-0.055998, 0.0, 4.32478], [6.000535, 1.4955, 4.312364]]}}], "superlattice": {"thicknesses_A": {"β-Al₀.₇₅Ga₁.₂₅O₃": 13.9, "β-Al₁.₅Ga₀.₅O₃": 13.6}, "atoms_held": [1, 4, 7, 10, 13, 16, 19, 21, 23, 25, 26, 28, 31, 34, 37, 39, 41, 44, 46, 48, 51, 53, 54, 56, 58, 60, 63, 66, 69, 72, 75, 78, 80, 82, 85, 88, 91, 93, 95, 98], "structure_before_relaxing_A": {"symbols": ["O", "O", "O", "O", "O", "O", "O", "O", "O", "O", "O", "O", "O", "O", "O", "O", "O", "O", "O", "O", "O", "O", "O", "O", "O", "O", "O", "O", "O", "O", "Al", "Al", "Al", "Al", "Al", "Al", "Al", "Al", "Ga", "Ga", "Ga", "Ga", "Ga", "Ga", "Ga", "Ga", "Ga", "Ga", "Ga", "Ga", "O", "O", "O", "O", "O", "O", "O", "O", "O", "O", "O", "O", "O", "O", "O", "O", "O", "O", "O", "O", "O", "O", "O", "O", "O", "O", "O", "O", "O", "O", "Al", "Al", "Al", "Al", "Al", "Al", "Al", "Al", "Al", "Al", "Al", "Al", "Ga", "Ga", "Al", "Al", "Al", "Ga", "Ga", "Ga"], "cell": [[12.086, 0.0, 0.0], [0.0, 2.991, 0.0], [5.063782, 0.0, 27.537385]], "positions": [[1.835889, 0.0, 0.670861], [12.514082, 0.0, 6.234261], [11.106275, 0.0, 11.797661], [7.821627, 1.4955, 0.634397], [6.41382, 1.4955, 6.197797], [5.006013, 1.4955, 11.761197], [5.668664, 0.0, 1.426288], [4.260857, 0.0, 6.989688], [2.85305, 0.0, 12.553088], [11.758487, 1.4955, 1.457143], [10.35068, 1.4955, 7.020543], [8.942873, 1.4955, 12.583943], [9.334858, 0.0, 2.393443], [7.927051, 0.0, 7.956843], [6.519244, 0.0, 13.520243], [3.313077, 1.4955, 2.437972], [1.90527, 1.4955, 8.001372], [12.583463, 1.4955, 13.564772], [1.347938, 0.0, 3.127194], [12.026131, 0.0, 8.690594], [7.315649, 1.4955, 3.090827], [5.907842, 1.4955, 8.654227], [4.972767, 0.0, 4.112704], [3.56496, 0.0, 9.676104], [11.096893, 1.4955, 4.137924], [9.689086, 1.4955, 9.701324], [8.827507, 0.0, 4.968665], [7.4197, 0.0, 10.532065], [2.811166, 1.4955, 4.903993], [13.489359, 1.4955, 10.467393], [7.50264, 0.0, 1.741779], [6.094833, 0.0, 7.305179], [4.687026, 0.0, 12.868579], [1.508095, 1.4955, 1.780607], [12.186288, 1.4955, 7.344007], [10.778481, 1.4955, 12.907407], [3.153061, 0.0, 3.79119], [1.745254, 0.0, 9.35459], [9.191885, 1.4955, 3.804368], [7.784078, 1.4955, 9.367768], [10.735992, 0.0, 1.164483], [9.328185, 0.0, 6.727883], [7.920378, 0.0, 12.291283], [4.650844, 1.4955, 1.124134], [3.243037, 1.4955, 6.687534], [13.92123, 1.4955, 12.250934], [12.112478, 0.0, 4.449962], [10.704671, 0.0, 10.013362], [5.99441, 1.4955, 4.41607], [4.586603, 1.4955, 9.97947], [9.585628, 0.0, 17.227913], [8.184547, 0.0, 22.679467], [3.646567, 1.4955, 17.260653], [14.331488, 1.4955, 22.712207], [13.584263, 0.0, 18.068473], [12.183183, 0.0, 23.520027], [7.435775, 1.4955, 18.041328], [6.034696, 1.4955, 23.492882], [5.193157, 0.0, 18.989223], [15.878078, 0.0, 24.440777], [11.129242, 1.4955, 18.998838], [9.728161, 1.4955, 24.450392], [10.538728, 0.0, 14.279331], [9.137648, 0.0, 19.730885], [7.736568, 0.0, 25.182439], [4.602644, 1.4955, 14.269716], [15.287564, 1.4955, 19.72127], [13.886484, 1.4955, 25.172824], [14.233623, 0.0, 15.200081], [12.832542, 0.0, 20.651635], [11.431462, 0.0, 26.103189], [8.29611, 1.4955, 15.227226], [6.895029, 1.4955, 20.67878], [5.493949, 1.4955, 26.130334], [6.146258, 0.0, 16.040641], [4.745178, 0.0, 21.492195], [15.430098, 0.0, 26.943749], [12.085318, 1.4955, 16.007901], [10.684238, 1.4955, 21.459455], [9.283157, 1.4955, 26.911009], [15.440406, 0.0, 18.370465], [14.039326, 0.0, 23.822019], [9.295762, 1.4955, 18.344751], [7.894681, 1.4955, 23.796305], [12.37748, 0.0, 14.898089], [10.9764, 0.0, 20.349643], [9.57532, 0.0, 25.801197], [6.436124, 1.4955, 14.923803], [5.035044, 1.4955, 20.375357], [15.719964, 1.4955, 25.826911], [6.52086, 0.0, 17.761051], [5.11978, 0.0, 23.212605], [12.550328, 1.4955, 17.773467], [11.149248, 1.4955, 23.225021], [9.211024, 0.0, 15.507503], [7.809944, 0.0, 20.959057], [6.408864, 0.0, 26.410611], [3.181558, 1.4955, 15.495087], [13.866478, 1.4955, 20.946641], [12.465398, 1.4955, 26.398195]]}, "structure_after_relaxing_A": {"symbols": ["O", "O", "O", "O", "O", "O", "O", "O", "O", "O", "O", "O", "O", "O", "O", "O", "O", "O", "O", "O", "O", "O", "O", "O", "O", "O", "O", "O", "O", "O", "Al", "Al", "Al", "Al", "Al", "Al", "Al", "Al", "Ga", "Ga", "Ga", "Ga", "Ga", "Ga", "Ga", "Ga", "Ga", "Ga", "Ga", "Ga", "O", "O", "O", "O", "O", "O", "O", "O", "O", "O", "O", "O", "O", "O", "O", "O", "O", "O", "O", "O", "O", "O", "O", "O", "O", "O", "O", "O", "O", "O", "Al", "Al", "Al", "Al", "Al", "Al", "Al", "Al", "Al", "Al", "Al", "Al", "Ga", "Ga", "Al", "Al", "Al", "Ga", "Ga", "Ga"], "cell": [[12.086, 0.0, 0.0], [0.0, 2.991, 0.0], [5.063782, 0.0, 27.537385]], "positions": [[1.772399, -0.0, 0.620286], [12.514082, 0.0, 6.234261], [11.090541, -0.0, 11.803428], [7.841017, 1.4955, 0.647022], [6.41382, 1.4955, 6.197797], [5.027919, 1.4955, 11.768789], [5.684666, 0.0, 1.440831], [4.260857, 0.0, 6.989688], [2.875699, 0.0, 12.566649], [11.738966, 1.4955, 1.487305], [10.35068, 1.4955, 7.020543], [8.931993, 1.4955, 12.553314], [9.337576, 0.0, 2.395649], [7.927051, 0.0, 7.956843], [6.546448, 0.0, 13.559538], [3.299363, 1.4955, 2.424362], [1.90527, 1.4955, 8.001372], [12.563106, 1.4955, 13.551109], [1.344407, -0.0, 3.122397], [12.026131, 0.0, 8.690594], [7.321197, 1.4955, 3.098798], [5.907842, 1.4955, 8.654227], [4.968699, -0.0, 4.107001], [3.56496, 0.0, 9.676104], [11.094243, 1.4955, 4.154409], [9.689086, 1.4955, 9.701324], [8.827507, 0.0, 4.968665], [7.406796, -0.0, 10.526883], [2.811166, 1.4955, 4.903993], [13.494859, 1.4955, 10.475287], [7.514182, 0.0, 1.757557], [6.094833, 0.0, 7.305179], [4.724727, 0.0, 12.884349], [1.492475, 1.4955, 1.754035], [12.186288, 1.4955, 7.344007], [10.755167, 1.4955, 12.90708], [3.140422, -0.0, 3.786699], [1.745254, 0.0, 9.35459], [9.199464, 1.4955, 3.808065], [7.784078, 1.4955, 9.367768], [10.733605, -0.0, 1.157562], [9.328185, 0.0, 6.727883], [7.905611, -0.0, 12.283541], [4.664928, 1.4955, 1.149838], [3.243037, 1.4955, 6.687534], [13.931847, 1.4955, 12.257863], [12.112478, 0.0, 4.449962], [10.703175, -0.0, 10.014889], [5.99441, 1.4955, 4.41607], [4.590485, 1.4955, 9.983846], [9.578538, -0.0, 17.218427], [8.184547, 0.0, 22.679467], [3.647452, 1.4955, 17.260713], [14.331488, 1.4955, 22.712207], [13.584263, 0.0, 18.068473], [12.18151, 0.0, 23.515864], [7.435775, 1.4955, 18.041328], [6.032326, 1.4955, 23.499506], [5.193157, 0.0, 18.989223], [15.880477, -0.0, 24.439186], [11.129242, 1.4955, 18.998838], [9.729543, 1.4955, 24.453348], [10.56095, -0.0, 14.281986], [9.137648, 0.0, 19.730885], [7.736184, 0.0, 25.187874], [4.580973, 1.4955, 14.246729], [15.287564, 1.4955, 19.72127], [13.882259, 1.4955, 25.167974], [14.246037, -0.0, 15.197158], [12.832542, 0.0, 20.651635], [11.435092, 0.0, 26.105895], [8.289866, 1.4955, 15.198276], [6.895029, 1.4955, 20.67878], [5.499935, 1.4955, 26.162026], [6.132796, -0.0, 16.044149], [4.745178, 0.0, 21.492195], [15.411168, -0.0, 26.9083], [12.100537, 1.4955, 16.006983], [10.684238, 1.4955, 21.459455], [9.280145, 1.4955, 26.914632], [15.440406, 0.0, 18.370465], [14.032195, -0.0, 23.823402], [9.295762, 1.4955, 18.344751], [7.895722, 1.4955, 23.802536], [12.402467, -0.0, 14.901895], [10.9764, 0.0, 20.349643], [9.578033, -0.0, 25.808954], [6.412073, 1.4955, 14.923572], [5.035044, 1.4955, 20.375357], [15.725876, 1.4955, 25.811269], [6.51968, -0.0, 17.762888], [5.11978, 0.0, 23.212605], [12.552165, 1.4955, 17.774789], [11.149248, 1.4955, 23.225021], [9.210548, -0.0, 15.492724], [7.809944, 0.0, 20.959057], [6.425711, -0.0, 26.439928], [3.185038, 1.4955, 15.49315], [13.866478, 1.4955, 20.946641], [12.468135, 1.4955, 26.410896]]}}, "run_times": ["r²SCAN relaxation of a strained layer in the DFT code (20 atoms): 31 s on 16 vCPUs (AMD EPYC).", "r²SCAN bands and permittivity of a strained layer in the DFT code (20 atoms): 77 s on 16 vCPUs (AMD EPYC).", "r²SCAN, HSE06, dielectric-dependent hybrid and spin–orbit levels of a strained layer in the DFT code (20 atoms): 105 s on 16 vCPUs (Intel Xeon).", "r²SCAN relaxation of a strained layer in the DFT code (20 atoms): 17 s on 16 vCPUs (AMD EPYC).", "r²SCAN bands and permittivity of a strained layer in the DFT code (20 atoms): 192 s on 16 vCPUs (AMD EPYC).", "r²SCAN, HSE06, dielectric-dependent hybrid and spin–orbit levels of a strained layer in the DFT code (20 atoms): 55 s on 16 vCPUs (AMD EPYC).", "r²SCAN relaxation of the superlattice (100 atoms): 61 s on 16 vCPUs (AMD EPYC)."]}